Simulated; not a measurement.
{"formula": "ZnZrNb2O8", "space_group": "P2", "property": "point defect", "of": {"defect": "Ti on Nb's site", "site": ["Nb", "1c", 0.5, 0.5244, 0]}, "method": {"name": "HSE06 supercell at one k-point, with the atoms held where r²SCAN left them after a search in PBEsol, and corrected for its size", "program": "VASP 6.6.1, with our DFT code for the band gap and the permittivities, and pydefect 0.10.1 for the correction"}, "notes": ["Where Ti has a partly filled d or f shell, its levels are less sure, since its structures and spins come from semilocal functionals, and a hybrid too can misplace such a shell.", "This Ti has no valence electron left to give once the defect's charge is −1, so at +3 the further holes are on the host's atoms. Only the nearest neighbours are listed, so longer bonds may be left out.", "In such a compound of Nb, HSE06's gap may be too wide as well as too narrow, and the levels' depths err with it.", "The remaining notes are on the crystal's structure and ground state.", "In a wide-gap oxide of Ti, V, Nb, Ta, Mo or W, the gap in r²SCAN is typically 0 to 15% below the measured edge of absorption, by our tests."], "caution": "Some of these results are doubtful; see the notes after them.", "structure": {"cell": {"a": 4.822, "b": 5.733, "c": 5.06, "beta": 91.12}, "sites": [["Zn", "1a", 0, 0, 0], ["Zr", "1b", 0, 0.3766, 0.5], ["Nb", "1c", 0.5, 0.5244, 0], ["Nb", "1d", 0.5, 0.8899, 0.5], ["O", "2e", 0.233, 0.0843, 0.3406], ["O", "2e", 0.2424, 0.3191, 0.838], ["O", "2e", 0.2771, 0.5901, 0.3168], ["O", "2e", 0.285, 0.8039, 0.8114]], "relaxed_in": "r²SCAN", "starting_structure": "a calculated one from the Materials Project"}, "values": {"host_band_gap_eV": 4.86, "stable_charges": null, "transition_levels": [{"charges": "+3/-1", "above_valence_band_eV": null, "below_conduction_band_eV": null}]}, "ground_state": {"method": "r²SCAN", "program": "our DFT code", "energy_above_hull_meV_per_atom": 17, "magnetic_order": "none"}, "notes_on_the_results": {"notes": ["Charges from +3 to −1 were calculated, in a supercell of 96 atoms whose images lie 11.2 Å apart. There, at one mean-value k-point, away from Γ, VASP relaxed 17 defect structures with PBEsol, and then, with r²SCAN, the best at each charge that the defect held. A relaxation stops, often at its first step in the second functional, once it is predicted to gain under 4 meV more in the first or 8 meV in the second, and that gain is counted. One that runs out of steps may have up to 50 meV left. The size correction (after Kumagai and Oba) uses a static permittivity of 22 to 45 by axis. Of two sites it is on the one that is lowest at a charge of −1, by 0.15 eV in PBEsol. Its other charges were started only there, and on another site its levels may differ.", "VASP then ran HSE06 on six of the defect's structures and on the perfect cell, with the atoms held. Those are the states that were stable in r²SCAN or might become so, with any other spin that lay lowest in PBEsol but that neither of the two could hold, and the hybrid hasn't tested any other charge. The valence-band top is the perfect cell's highest level, moved by r²SCAN's step from its k-point to the true top, and the gap of 4.9 eV is HSE06's by our DFT code.", "The study in r²SCAN has these doubts. The closed shell at a charge of +1 came out unstable beside a stable open one, from whose structure it wasn't started. So a lower form or spin of it may have been missed, and its energy and levels aren't settled. The hybrid ran only on its structures, so a level beside a charge of +1 isn't settled here either.", "As the Fermi level rises through the gap, the defect's charge seems to go from +3 to −1. (+3/−1) isn't settled, and came out 1.02 eV above the valence-band top and 3.83 eV below the conduction-band bottom. It takes more than one electron at once (negative U), and there the charge +2 lies 0.09 eV higher, +1 lies 0.60 eV higher and 0 lies 0.13 eV higher.", "Counting from the valence-band top, the study from r²SCAN's energies, in the same gap, has (+3/0) at 0.95 eV; (0/−1) at 0.99 eV. Not all of that study's levels are settled.", "At a charge of −1, it has 6 O at 1.86 to 2.12 Å, where Nb had 6 O at 1.89 to 2.12 Å. At a charge of +3, it has 5 O at 1.79 to 2.08 Å, where Nb had 6 O at 1.89 to 2.12 Å (of which 1 O is now 2.35 Å away), and lies 0.6 Å off the site, and one O atom has moved 1.7 Å off its site, and two O have formed a bond of 1.46 Å.", "At a charge of +2, HSE06 leaves a force of 1.3 eV/Å, net of any in the perfect cell, on an atom of a localised state that misses being stable by 0.09 eV, so that state might gain up to some tenths of an eV by relaxing."], "on_the_method": {"known_error": "Only two deep acceptors' levels were checked, which were 0.06 and 0.13 eV deeper than measured."}}, "run_times": {"this_property": ["Our DFT code, r²SCAN single point (12 atoms, 72 k-points): 16 s on 4 vCPUs (Intel Xeon Platinum 8259CL).", "Our DFT code, HSE06 single point with band energies (12 atoms, 40 k-points, bands at 6 k-points): 50 s on 16 vCPUs (AMD EPYC).", "Our DFT code, r²SCAN single point with band energies (12 atoms, 144 k-points, bands at 4 k-points): 14 s on 4 vCPUs (AMD EPYC).", "Our DFT code, r²SCAN DFPT Γ-point phonons, permittivity and Born charges with their ground state (12 atoms, 72 k-points, further k-points of its own for the field's response): 29 s on 16 vCPUs (AMD EPYC).", "pydefect, finite-size charge corrections, 30 runs: 2 to 3 s each on 4 vCPUs (AMD EPYC), summing to 72 s.", "Its runs, timed or not, include those on the perfect crystal, and the semilocal search for the defect's structures."]}}